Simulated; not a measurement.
{"formula": "Ti4GaSnC2", "space_group": "P-6m2", "property": "Bader charges", "method": {"name": "r²SCAN, with Bader's analysis of the density", "program": "our DFT code", "known_error": "In our tests on over 100 crystals, our DFT code's and VASP's mean charges of an element differed by 0.01 e in the median, and by about 0.3 e at most, in perchlorates, where our DFT code's match a calculation with all the electrons."}, "notes": ["A Bader charge is not an oxidation state: in a salt it's usually smaller, and in an alloy it also counts how the atoms share the space.", "Our own script averages the atoms' charges, and gives any maximum of the density on a bond between two like atoms of a non-metal or metalloid to those atoms.", "Electrons between the atoms, as in an electride, count as an atom's unless the density has a maximum there.", "The values leave out spin–orbit coupling."], "values": {"mean_charges_e": {"Ti": 1.51, "Ga": -0.96, "Sn": -0.87, "C": -2.09}, "mean_basin_volumes_Å3": {"Ti": 9.8, "Ga": 22.5, "Sn": 25.4, "C": 13.5}}, "structure": {"cell": {"a": 3.119, "c": 13.517}, "sites": [["Ti", "2g", 0, 0, 0.327], ["Ti", "2h", "1/3", "2/3", 0.1604], ["Ga", "1a", 0, 0, 0], ["Sn", "1d", "1/3", "2/3", 0.5], ["C", "2i", "2/3", "1/3", 0.2438]], "relaxed_in": "r²SCAN", "starting_structure": "a calculated one from the Open Quantum Materials Database"}, "ground_state": {"method": "r²SCAN", "program": "our DFT code", "energy_above_hull_meV_per_atom": 2, "magnetic_order": "none"}, "run_times": {"this_property": ["Our DFT code, r²SCAN single point with Bader charges (8 atoms, 1,024 k-points): 32 s on 4 vCPUs (AMD EPYC)."]}}